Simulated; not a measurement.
{"formula": "GaSnTaO6", "space_group": "P-31c", "property": "Bader charges", "method": {"name": "r²SCAN, with Bader's analysis of the density", "program": "our DFT code", "known_error": "In our tests on over 100 crystals, our DFT code's and VASP's mean charges of an element differed by 0.01 e in the median, and by about 0.3 e at most, in perchlorates, where our DFT code's match a calculation with all the electrons."}, "notes": ["A Bader charge is not an oxidation state: in a salt it's usually smaller, and in an alloy it also counts how the atoms share the space.", "Our own script averages the atoms' charges, and gives any maximum of the density on a bond between two like atoms of a non-metal or metalloid to those atoms.", "The values leave out spin–orbit coupling.", "The remaining notes are on the crystal's structure and ground state.", "In a wide-gap oxide of Ti, V, Nb, Ta, Mo or W, the gap in r²SCAN is typically 0 to 15% below the measured edge of absorption, by our tests."], "structure": {"cell": {"a": 5.062, "c": 8.985}, "sites": [["Ga", "2c", "1/3", "2/3", 0.25], ["Sn", "2b", 0, 0, 0], ["Ta", "2d", "2/3", "1/3", 0.25], ["O", "12i", 0.0005, 0.3407, 0.6309]], "relaxed_in": "r²SCAN", "starting_structure": "a calculated one from the Alexandria database"}, "values": {"mean_charges_e": {"Ga": 2.02, "Sn": 2.65, "Ta": 3.04, "O": -1.29}, "mean_basin_volumes_Å3": {"Ga": 6.8, "Sn": 10.0, "Ta": 8.8, "O": 12.3}}, "ground_state": {"method": "r²SCAN", "program": "our DFT code", "energy_above_hull_meV_per_atom": 83, "magnetic_order": "none"}, "run_times": {"this_property": ["Our DFT code, r²SCAN single point with Bader charges (18 atoms, 320 k-points): 27 s on 4 vCPUs (AMD EPYC)."]}}